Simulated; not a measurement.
{"formula": "SrMg2(AsO4)2", "space_group": "P-1", "property": "refractive index and optical absorption", "method": {"name": "r²SCAN by independent particles, moved to HSE06's gap, without excitons, local fields, phonons or spin–orbit coupling", "program": "dft", "known_error": "In our tests on 54 crystals with direct gaps over 1.2 eV, it missed the refractive index measured below the gap by 3% on average, while Abbe numbers were about a quarter too high, and absorption near the edge was often only half the measured."}, "notes": ["The remaining notes are on the crystal's structure and ground state.", "The gap in r²SCAN is typically 20 to 30% too narrow, by our tests."], "structure": {"cell": {"a": 5.64, "b": 7.094, "c": 9.41, "alpha": 111.51, "beta": 100.95, "gamma": 98.58}, "sites": [["Sr", "2i", 0.2487, 0.2, 0.447], ["Mg", "2i", 0.1358, 0.8567, 0.0582], ["Mg", "2i", 0.4812, 0.3876, 0.1606], ["As", "2i", 0.103, 0.5779, 0.2579], ["As", "2i", 0.3455, 0.0238, 0.8019], ["O", "2i", 0.105, 0.9461, 0.8685], ["O", "2i", 0.1218, 0.399, 0.0833], ["O", "2i", 0.1562, 0.8178, 0.2614], ["O", "2i", 0.1706, 0.475, 0.7004], ["O", "2i", 0.2385, 0.9913, 0.6152], ["O", "2i", 0.3472, 0.5448, 0.3758], ["O", "2i", 0.4383, 0.1215, 0.1931], ["O", "2i", 0.4782, 0.7379, 0.0623]], "relaxed_in": "r²SCAN", "starting_structure": "a guess, made by putting other elements into another crystal's structure, and relaxing or resizing it with learned potentials"}, "values": {"refractive_index_at_long_wavelengths": 1.69, "electronic_permittivity": 2.86, "refractive_index_at_589_nm": 1.71, "refractive_index_at_589_nm_by_polarisation": {"at 11° from b": 1.7, "at 30° from c": 1.71, "at 18° from a": 1.72}, "birefringence_at_long_wavelengths": 0.025, "birefringence_at_589_nm": 0.026, "abbe_number": 58, "onset_of_direct_absorption_at_1_per_μm_eV": 5.79, "onset_above_band_gap_eV": 0.13, "onset_of_direct_absorption_at_10_per_μm_eV": 6.77, "direct_absorption_at_589_nm_per_μm": 0, "efficiency_of_an_ideal_solar_cell_0.5_μm_thick_by_direct_absorption_percent": 0.0}, "ground_state": {"method": "r²SCAN", "program": "dft", "energy_above_hull_meV_per_atom": 0, "magnetic_order": "none"}, "notes_on_the_results": {"notes": ["Every transition is moved up by 1.19 eV, which makes the least direct gap 5.67 eV, as in HSE06. That is also its band gap, to within 0.02 eV.", "The transition across r²SCAN's least direct gap, at Γ, is weak: its Kane energy 2|p|²/m is 0.62 eV, as a mean over polarisations. The first transition at that point whose mean Kane energy is 1 eV or more lies 0.48 eV higher.", "Some polarisation reaches 1 per μm at 5.72 eV, and at 6.17 eV all of them do, a spread of 0.45 eV. The first polarisation lies at 29° from c and the last at 58° from b, 75° apart.", "Up to 13 eV, the mean ε₂, smoothed, has a peak of 3.6 at 11.8 eV.", "The onsets share the error of HSE06's gap. In our tests on crystals other than halides to which it gave 4 to 6 eV, HSE06 missed 14 measured band gaps by 0.4 eV on average, nearly always too narrow, and 28 edges of absorption by as much, either way."]}, "run_times": {"this_property": ["HSE06 single point with band energies (26 atoms, 20 k-points, bands at 8 k-points): 39 s on 16 vCPUs (AMD EPYC).", "r²SCAN single point with independent-particle optics, 2 runs (26 atoms, 60 k-points): 19 s (1 k-point for the optics, 54 empty bands) and 5.0 min (84 empty bands) on 16 vCPUs (AMD EPYC).", "Together these used 96 vCPU-minutes."]}}